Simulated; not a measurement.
{"formula": "K4SnO4", "space_group": "P-1", "property": "surface energy and band edges", "of": {"face": "(3 1 -2)", "termination": "KO (out of K4SnO4), with K3SnO3 (out of K4SnO4) at 1.78 Å and K4SnO4 at 3.58 Å beneath it as cut"}, "method": {"name": "r²SCAN on a slab", "program": "dft"}, "notes": ["The cut isn't flat, but goes round some atoms.", "The cut breaks 18.2 K–O (2.61 to 3.47 Å) bonds per nm², for the two new faces together.", "The slab is bare and stoichiometric. A learned potential (PET-OMat) chose its cut and starting positions, from which r²SCAN relaxed it, with its middle held.", "The values leave out spin–orbit coupling.", "The remaining notes are on the crystal's structure and ground state.", "The gap in r²SCAN is typically 20 to 30% too narrow, by our tests."], "caution": "Some of these results are doubtful; see the notes after them.", "values": {"surface_energy_J_per_m2": null, "ionisation_energy_eV": null, "electron_affinity_eV": null}, "structure": {"cell": {"a": 6.502, "b": 6.516, "c": 9.736, "alpha": 71.77, "beta": 79.76, "gamma": 67.15}, "sites": [["K", "2i", 0.2224, 0.4604, 0.1157], ["K", "2i", 0.2417, 0.2622, 0.5258], ["K", "2i", 0.2573, 0.9129, 0.3314], ["K", "2i", 0.2746, 0.0112, 0.9409], ["Sn", "2i", 0.2785, 0.6549, 0.7467], ["O", "2i", 0.0327, 0.7964, 0.8787], ["O", "2i", 0.1324, 0.66, 0.585], ["O", "2i", 0.4641, 0.3419, 0.8544], ["O", "2i", 0.4679, 0.8468, 0.6921]], "relaxed_in": "r²SCAN", "starting_structure": "a measured one from the Crystallography Open Database", "slab": {"atoms": 162, "thickness_A": 16.4, "surface_cell": {"a": 11.38, "b": 18.05, "gamma": 74.3}}}, "ground_state": {"method": "r²SCAN", "program": "dft", "energy_above_hull_meV_per_atom": 0, "magnetic_order": "none"}, "notes_on_the_results": {"notes": ["More than 3.5 Å below the face, neighbouring atoms move 0.6 Å against each other as the slab relaxes, so it may no longer be a piece of this crystal. So its figures are unreliable, and none is given as a value."], "on_the_method": {"known_error": "None applies, since it gives no value."}}, "run_times": {"this_property": ["The learned potential PET-OMat, first guess at the structure, which DFT may not use (18 atoms): 11 s on 4 vCPUs (AMD EPYC).", "The learned potential PET-OMat, screening and relaxations of candidate slabs, 3 runs (at most 128 atoms): from 2.1 min (1 face) to 10 min (20 faces) on 16 vCPUs, summing to 15 min.", "r²SCAN relaxation in a fixed cell (54 atoms, 6 k-points, cell with vacuum, 6 steps): 4 s on one H100 GPU.", "r²SCAN single point, 3 runs: from 16 s (18 atoms, 40 k-points) to 64 s (54 atoms, 8 k-points, cell with vacuum) on 4 vCPUs (Intel Xeon), summing to 2.3 min.", "r²SCAN relaxation in a fixed cell, 7 runs (cell with vacuum): from 56 s (72 atoms, 6 k-points, 4 steps) to 8.4 min (144 atoms, 4 k-points, 13 steps) on 16 vCPUs, summing to 25 min.", "r²SCAN single point, 10 runs: from 11 s (54 atoms, 4 k-points, cell with vacuum) to 4.1 min (144 atoms, 9 k-points, cell with vacuum) on 16 vCPUs, summing to 17 min.", "r²SCAN single point (18 atoms, 40 k-points): 19 s on 4 vCPUs (Intel Xeon).", "r²SCAN single point with band energies, 4 runs (cell with vacuum): from 46 s (72 atoms, 8 k-points, bands at 17 k-points) to 6.5 min (144 atoms, 9 k-points, bands at 14 k-points) on 16 vCPUs, summing to 18 min.", "r²SCAN single point with band energies, 2 runs (18 atoms, bands at 1 k-point): 13 s (24 k-points) and 16 s (32 k-points) on 4 vCPUs (Intel Xeon).", "HSE06 single point with band energies (18 atoms, 32 k-points, bands at 1 k-point): 25 s on 16 vCPUs (Intel Xeon).", "HSE06 single point, 2 runs (4 k-points, cell with vacuum): 99 s (54 atoms) and 12 min (90 atoms) on 16 vCPUs (Intel Xeon).", "Together these used 24 vCPU-hours and 4 s of an H100.", "These runs were for 4 cuts of its faces together."]}}